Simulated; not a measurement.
{"material": "amorphous Al₇₈Ca₁₄Sr₈ oxynitride with 37% N", "family": "silicate glasses and oxynitrides", "design": {"base": "Al", "second": "Sr", "second_percent": 8, "third": "Ca", "third_percent": 14, "fourth": null, "fourth_percent": 0, "nitrogen": 37}, "nominal_atomic_percent": {"Al": 35.9, "Ca": 6.44, "N": 19.97, "O": 34.01, "Sr": 3.68}, "method": "One cell of this glass, which learned potentials quenched from the melt and DFT then relaxed. One cell's values scatter about the glass's. Springs kept the hot anions from pairing. So fast a quench leaves more disorder than a real glass has, and the composition may really crystallise or unmix. VASP then calculated the cells in r²SCAN+rVV10 at one k-point, without spin. A cell counts as relaxed if no force is over 0.15 eV/Å. A learned potential proposes how the ions follow a strain or a field, and directions in which it slides are pinned. That can leave one cell's modulus a fifth too high. The moduli are Voigt's averages, an upper bound. Neighbours are counted within 1.32 times the cation's usual distance to its three nearest anions, and their means are over the cations. The mean bond length averages each kind of bond's median. The formation energy is from the elements' crystals and molecules, whose runs had their own cutoff and k-meshes, with no correction. The electrons' responses are plain r²SCAN's. The spectrum is of independent electrons on a finer mesh, with the empty bands raised by HSE06's shift. Tauc's line is fitted where α is 30,000 to 200,000 per cm, and no gap is given where it ends well below the cells' lowest transitions. The index is at 633 nm, from ε∞ in a finite field, with that spectrum's dispersion.", "check_against_measurements": {"summary": "Against measurements on dense films and bulk glasses of oxides and oxynitrides, this method's mean error, and its root-mean-square error in a change, were: density 1% low and 5% (45 cases); Young's modulus 18% low and 21% (29 cases); index 1% high and 3% (34 cases); dielectric constant κ 3% low and 37% (76 cases); Tauc gap 13% low and 23% (31 cases, and 1 with no value). Over amorphous materials of all sorts, they were 1% high and 2% for 50 bond lengths, and 1% high and 13% for 53 coordination numbers. No formation energy or thermal conductivity was compared.", "properties": {"density": {"bar": "met", "least_change_taken_as_resolved": "12%"}, "Young's modulus": {"bar": "missed, with an error in a change of 21% (23% among films), against a bar of 11% and 64% for predicting no change", "least_change_taken_as_resolved": "26%"}, "refractive index": {"bar": "missed, with an error in a change of 4.1% among films, against a bar of 3.5% and 19% for predicting no change", "least_change_taken_as_resolved": "7%"}, "dielectric constant κ": {"bar": "missed, with an error in a change of 37% (45% among films), against a bar of 15% and 90% for predicting no change", "least_change_taken_as_resolved": "45%"}, "Tauc gap": {"bar": "missed, with an error in a change of 23%, against a bar of 9% and 39% for predicting no change", "least_change_taken_as_resolved": "26%"}, "mean bond length": {"bar": "missed, with an error in a change of 2.7% among films, against a bar of 2% and 22% for predicting no change", "least_change_taken_as_resolved": "4%"}, "mean coordination number": {"bar": "missed, with an error in a change of 13% (15% among films), against a bar of 10% and 69% for predicting no change", "least_change_taken_as_resolved": "17%"}}}, "atoms_in_the_cell": {"Al": 36, "Ca": 6, "N": 20, "O": 34, "Sr": 4}, "density_g_per_cm3": 3.162, "youngs_modulus_gpa": 138.261, "mean_coordination": 4.587, "mean_bond_length_angstrom": 2.034, "formation_energy_ev_per_atom": -2.494, "static_dielectric_constant": 9.533, "refractive_index": 1.846, "tauc_gap_ev": 3.952, "bulk_modulus_gpa": 104.47, "shear_modulus_gpa": 54.033, "electronic_dielectric_constant": 3.31, "hse06_gap_between_levels_at_gamma_ev": 3.614, "failures": [], "structure_from_the_learned_potential": {"cubic_cell_side_angstrom": 10.792, "positions_angstrom": {"Al": [[2.269, 6.81, 4.364], [10.724, 0.672, 8.088], [0.724, 3.664, 7.818], [0.848, 1.169, 10.542], [5.881, 3.331, 6.508], [5.593, 1.701, 1.937], [1.562, 7.619, 6.735], [5.131, 0.634, 7.448], [6.303, 8.672, 8.474], [7.184, 5.634, 5.357], [2.544, 0.797, 2.612], [9.499, 7.548, 0.703], [10.657, 6.22, 9.018], [3.421, 4.756, 6.601], [5.749, 4.36, 0.996], [6.44, 2.418, 9.63], [7.816, 10.028, 7.01], [2.824, 3.426, 1.764], [7.673, 3.443, 3.175], [3.343, 6.542, 1.698], [1.113, 4.274, 10.694], [10.11, 4.746, 5.004], [9.531, 2.724, 10.043], [0.773, 5.831, 2.47], [4.556, 7.475, 6.204], [2.166, 10.444, 7.957], [0.948, 10.05, 5.053], [4.081, 10.323, 4.229], [6.529, 7.322, 0.861], [8.656, 4.041, 7.652], [6.541, 0.976, 4.829], [5.268, 7.5, 3.68], [9.078, 7.058, 7.114], [8.778, 5.075, 1.02], [4.805, 4.482, 3.788], [0.524, 8.681, 8.976]], "Ca": [[8.026, 10.58, 10.077], [2.682, 2.02, 5.324], [1.317, 8.878, 1.14], [10.033, 0.397, 2.222], [3.499, 2.99, 8.984], [4.901, 9.655, 0.863]], "N": [[4.425, 0.401, 2.548], [0.125, 7.531, 10.33], [8.049, 3.058, 9.083], [2.93, 6.505, 6.148], [4.461, 3.776, 5.431], [6.418, 10.456, 8.16], [0.238, 2.279, 8.978], [10.775, 7.499, 7.592], [7.799, 8.232, 7.445], [8.048, 6.555, 0.237], [1.208, 5.003, 9.042], [1.015, 0.273, 6.635], [2.059, 5.08, 1.316], [6.28, 8.243, 2.414], [10.142, 3.815, 6.586], [0.874, 10.438, 9.391], [3.975, 6.169, 3.42], [2.34, 10.689, 4.139], [7.474, 3.929, 1.46], [4.668, 3.419, 2.167]], "O": [[6.254, 1.198, 0.246], [2.251, 3.453, 6.985], [1.396, 0.357, 1.311], [6.652, 4.668, 3.999], [1.736, 7.305, 2.69], [9.266, 3.601, 3.91], [6.007, 6.9, 5.276], [5.514, 2.317, 7.966], [6.945, 1.713, 3.21], [9.48, 9.134, 1.479], [6.284, 8.498, 10.249], [1.288, 8.269, 5.145], [3.327, 8.011, 0.674], [9.769, 1.252, 0.214], [0.791, 5.457, 4.231], [9.098, 0.201, 7.75], [9.035, 5.689, 8.34], [5.161, 6.046, 0.71], [2.244, 8.652, 8.049], [3.556, 0.616, 8.182], [4.923, 0.566, 5.553], [4.352, 4.914, 8.07], [7.114, 2.285, 5.794], [2.125, 2.469, 3.037], [9.925, 6.189, 1.991], [10.136, 4.112, 0.254], [7.584, 10.428, 5.271], [8.893, 6.204, 5.415], [4.399, 8.676, 4.814], [5.374, 3.668, 10.22], [10.212, 10.359, 4.228], [7.097, 4.657, 6.833], [2.055, 2.692, 0.18], [4.97, 7.736, 7.861]], "Sr": [[9.472, 1.558, 5.505], [3.267, 6.705, 9.356], [6.53, 5.654, 9.052], [8.501, 8.584, 3.786]]}}, "structure_relaxed_by_dft": {"cubic_cell_side_angstrom": 10.782, "positions_angstrom": {"Al": [[2.273, 6.806, 4.356], [10.72, 0.674, 8.091], [0.718, 3.665, 7.808], [0.858, 1.172, 10.53], [5.878, 3.322, 6.5], [5.589, 1.701, 1.936], [1.55, 7.603, 6.721], [5.13, 0.636, 7.436], [6.283, 8.681, 8.479], [7.174, 5.624, 5.35], [2.543, 0.798, 2.61], [9.488, 7.543, 0.696], [10.637, 6.219, 9.012], [3.416, 4.749, 6.588], [5.752, 4.353, 0.99], [6.43, 2.409, 9.612], [7.81, 10.013, 7.016], [2.827, 3.429, 1.758], [7.675, 3.437, 3.168], [3.345, 6.537, 1.698], [1.112, 4.269, 10.68], [10.099, 4.747, 4.997], [9.518, 2.717, 10.036], [0.775, 5.824, 2.463], [4.545, 7.471, 6.208], [2.164, 10.434, 7.934], [0.945, 10.033, 5.041], [4.078, 10.315, 4.227], [6.524, 7.31, 0.864], [8.637, 4.036, 7.638], [6.55, 0.974, 4.824], [5.264, 7.49, 3.693], [9.059, 7.051, 7.109], [8.776, 5.067, 1.02], [4.801, 4.474, 3.784], [0.524, 8.679, 8.955]], "Ca": [[8.025, 10.563, 10.084], [2.66, 2.005, 5.326], [1.318, 8.882, 1.14], [10.006, 0.407, 2.212], [3.496, 2.994, 8.97], [4.904, 9.647, 0.878]], "N": [[4.425, 0.404, 2.554], [0.13, 7.535, 10.318], [8.042, 3.042, 9.061], [2.923, 6.494, 6.138], [4.456, 3.765, 5.424], [6.421, 10.462, 8.167], [0.244, 2.283, 8.975], [10.755, 7.49, 7.587], [7.78, 8.222, 7.464], [8.039, 6.544, 0.232], [1.206, 5.006, 9.028], [1.001, 0.274, 6.623], [2.064, 5.08, 1.304], [6.274, 8.225, 2.42], [10.129, 3.815, 6.58], [0.892, 10.433, 9.381], [3.97, 6.162, 3.422], [2.335, 10.676, 4.135], [7.476, 3.913, 1.45], [4.668, 3.417, 2.168]], "O": [[6.242, 1.197, 0.243], [2.243, 3.455, 6.977], [1.386, 0.365, 1.314], [6.647, 4.653, 3.994], [1.739, 7.297, 2.681], [9.267, 3.6, 3.9], [5.987, 6.88, 5.282], [5.505, 2.318, 7.956], [6.939, 1.715, 3.211], [9.449, 9.135, 1.46], [6.272, 8.491, 10.251], [1.282, 8.256, 5.131], [3.328, 8.011, 0.683], [9.758, 1.239, 0.201], [0.796, 5.449, 4.225], [9.099, 0.177, 7.767], [9.023, 5.678, 8.33], [5.156, 6.039, 0.71], [2.233, 8.644, 8.026], [3.55, 0.624, 8.154], [4.931, 0.563, 5.546], [4.34, 4.916, 8.058], [7.117, 2.281, 5.796], [2.132, 2.473, 3.033], [9.917, 6.192, 1.986], [10.133, 4.098, 0.264], [7.593, 10.418, 5.276], [8.88, 6.199, 5.406], [4.391, 8.668, 4.817], [5.367, 3.663, 10.208], [10.203, 10.344, 4.21], [7.085, 4.652, 6.826], [2.063, 2.687, 0.18], [4.955, 7.738, 7.865]], "Sr": [[9.483, 1.545, 5.508], [3.263, 6.701, 9.353], [6.51, 5.675, 9.032], [8.51, 8.564, 3.779]]}}, "run_times": ["melt and quench on the learned potential PET-MAD-S 1.6 (with VASP's single points, to correct its pressure), 6 runs (100 to 102 atoms): 6,044 to 10,255 s each on 4 vCPUs (AMD EPYC).", "r²SCAN+rVV10 relaxation in VASP, 6 runs (100 to 102 atoms): 239 to 1,529 s each on 16 vCPUs (AMD EPYC).", "r²SCAN response to a field in VASP, 4 runs (100 to 102 atoms): 1,301 to 1,741 s each on 16 vCPUs (AMD EPYC).", "r²SCAN+rVV10 force constants in VASP, 4 runs (100 to 102 atoms): 409 to 783 s each on 16 vCPUs (AMD EPYC, Intel Xeon).", "r²SCAN+rVV10 elastic constants in VASP, 6 runs (100 to 102 atoms): 560 to 1,495 s each on 16 vCPUs (AMD EPYC, Intel Xeon).", "HSE06 levels in VASP, 4 runs (100 to 102 atoms): 149 to 246 s each on 16 vCPUs (AMD EPYC, Intel Xeon).", "r²SCAN optical spectrum in VASP, 4 runs (100 to 102 atoms): 598 to 1,785 s each on 16 vCPUs (AMD EPYC, Intel Xeon)."]}